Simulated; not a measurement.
{"formula": "Ba2SrSc2O6", "space_group": "I4/mmm", "property": "shifts of the vibrations at Γ with pressure", "method": {"name": "harmonic modes at Γ, from force constants by perturbation theory in r²SCAN, in cells with 2% less and more volume, with the shape and atoms relaxed", "program": "The DFT code, with our own scripts for the modes and their slopes", "known_error": "In our tests on 14 insulators without moments, half of 62 measured slopes, all under 10 cm⁻¹ per GPa, were met within 0.4, and nine in ten within 1.1."}, "notes": ["A Grüneisen parameter is −d ln ν/d ln V, and a slope is that times the frequency over the bulk modulus, both at zero pressure and 0 K.", "In our tests, two codes' Grüneisen parameters differed by up to 0.15 for lines above 170 cm⁻¹, and mostly by up to 0.4 for those from 90 to 150, and none under 90 was compared. For a line near 90 cm⁻¹ that pressure softens fast, they were −5.9 and −4.4.", "Polar modes are taken at their transverse frequencies.", "The remaining notes are on the crystal's structure and ground state.", "The gap in r²SCAN is typically 20 to 30% too narrow, by our tests."], "structure": {"cell": {"a": 4.109, "c": 20.813}, "sites": [["Ba", "4e", 0, 0, 0.1801], ["Sr", "2a", 0, 0, 0], ["Sc", "4e", 0, 0, 0.4031], ["O", "4e", 0, 0, 0.3082], ["O", "8g", 0, 0.5, 0.079]], "relaxed_in": "r²SCAN", "starting_structure": "a calculated one from the Open Quantum Materials Database"}, "values": {"highest_mode_slope_cm-1_per_GPa": 3.6, "highest_mode_gruneisen_parameter": 0.61, "least_gruneisen_parameter_of_modes_from_50_cm-1": 0.32, "modes": [{"frequency_cm-1": 69, "symmetry": "Eg", "allowed_in": "Raman", "gruneisen_parameter": 1.2, "slope_cm-1_per_GPa": 0.8, "kinetic_energy_and_motion": "Ba 80%"}, {"frequency_cm-1": 101, "symmetry": "Eu", "allowed_in": "infrared", "gruneisen_parameter": 2.1, "slope_cm-1_per_GPa": 2.0, "kinetic_energy_and_motion": "Ba 44%, Sr 43%"}, {"frequency_cm-1": 132, "symmetry": "A1g", "allowed_in": "Raman", "gruneisen_parameter": 2.8, "slope_cm-1_per_GPa": 3.4, "kinetic_energy_and_motion": "Ba 94%"}, {"frequency_cm-1": 137, "symmetry": "A2u", "allowed_in": "infrared", "gruneisen_parameter": 3.1, "slope_cm-1_per_GPa": 4.0, "kinetic_energy_and_motion": "Ba 45%, O 35%, Sc 17%"}, {"frequency_cm-1": 142, "symmetry": "Eg", "allowed_in": "Raman", "gruneisen_parameter": 2.6, "slope_cm-1_per_GPa": 3.5, "kinetic_energy_and_motion": "O 54%, Sc 28%, Ba 18%"}, {"frequency_cm-1": 165, "symmetry": "Eu", "allowed_in": "infrared", "gruneisen_parameter": 2.0, "slope_cm-1_per_GPa": 3.2, "kinetic_energy_and_motion": "O 53%, Sr 31%"}, {"frequency_cm-1": 184, "symmetry": "B2u", "allowed_in": "neither Raman nor infrared", "gruneisen_parameter": 1.74, "slope_cm-1_per_GPa": 3.0, "kinetic_energy_and_motion": "O 100%"}, {"frequency_cm-1": 185, "symmetry": "A2u", "allowed_in": "infrared", "gruneisen_parameter": 2.07, "slope_cm-1_per_GPa": 3.6, "kinetic_energy_and_motion": "Sr 79%"}, {"frequency_cm-1": 200, "symmetry": "A1g", "allowed_in": "Raman", "gruneisen_parameter": 1.38, "slope_cm-1_per_GPa": 2.6, "kinetic_energy_and_motion": "Sc 63%, O 32%"}, {"frequency_cm-1": 220, "symmetry": "Eu", "allowed_in": "infrared", "gruneisen_parameter": 1.23, "slope_cm-1_per_GPa": 2.6, "kinetic_energy_and_motion": "O 75%"}, {"frequency_cm-1": 229, "symmetry": "Eg", "allowed_in": "Raman", "gruneisen_parameter": 0.66, "slope_cm-1_per_GPa": 1.4, "kinetic_energy_and_motion": "O 88%"}, {"frequency_cm-1": 264, "symmetry": "B1g", "allowed_in": "Raman", "gruneisen_parameter": 1.6, "slope_cm-1_per_GPa": 4.0, "kinetic_energy_and_motion": "O 100%"}, {"frequency_cm-1": 304, "symmetry": "Eu", "allowed_in": "infrared", "gruneisen_parameter": 1.27, "slope_cm-1_per_GPa": 3.7, "kinetic_energy_and_motion": "O 52%, Sc 47%"}, {"frequency_cm-1": 309, "symmetry": "Eg", "allowed_in": "Raman", "gruneisen_parameter": 1.39, "slope_cm-1_per_GPa": 4.1, "kinetic_energy_and_motion": "O 56%, Sc 43%"}, {"frequency_cm-1": 392, "symmetry": "A2u", "allowed_in": "infrared", "gruneisen_parameter": 0.32, "slope_cm-1_per_GPa": 1.2, "kinetic_energy_and_motion": "O 52%, Sc 45%"}, {"frequency_cm-1": 427, "symmetry": "A1g", "allowed_in": "Raman", "gruneisen_parameter": 0.67, "slope_cm-1_per_GPa": 2.7, "kinetic_energy_and_motion": "O 92%"}, {"frequency_cm-1": 478, "symmetry": "Eg", "allowed_in": "Raman", "gruneisen_parameter": 1.83, "slope_cm-1_per_GPa": 8.3, "kinetic_energy_and_motion": "O 93%; stretches Sc–O"}, {"frequency_cm-1": 483, "symmetry": "Eu", "allowed_in": "infrared", "gruneisen_parameter": 1.81, "slope_cm-1_per_GPa": 8.3, "kinetic_energy_and_motion": "O 93%; stretches Sc–O"}, {"frequency_cm-1": 576, "symmetry": "A2u", "allowed_in": "infrared", "gruneisen_parameter": 0.92, "slope_cm-1_per_GPa": 5.0, "kinetic_energy_and_motion": "O 85%; stretches Sc–O"}, {"frequency_cm-1": 619, "symmetry": "A1g", "allowed_in": "Raman", "gruneisen_parameter": 0.61, "slope_cm-1_per_GPa": 3.6, "kinetic_energy_and_motion": "O 72%, Sc 28%; stretches Sc–O"}], "bulk_modulus_GPa": 105, "percent_change_of_axes_for_1_percent_of_volume": {"a": 0.28, "c": 0.43}}, "ground_state": {"method": "r²SCAN", "program": "dft", "energy_above_hull_meV_per_atom": 0, "magnetic_order": "none"}, "notes_on_the_results": {"notes": ["A separate calculation of its harmonic spectrum, by frozen waves, found no imaginary mode at its own wavevectors."]}, "run_times": {"this_property": ["r²SCAN relaxation in a fixed cell, 5 runs (11 atoms, 243 k-points): from 6 s (2 steps) to 12 s (5 steps) on 16 vCPUs (AMD EPYC), summing to 41 s.", "r²SCAN DFPT Γ-point phonons with their ground state, 3 runs (11 atoms, 64 k-points): 8 to 17 s each on 16 vCPUs, summing to 42 s.", "Together these used 22 vCPU-minutes."]}}